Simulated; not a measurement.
{"formula": "Sr3AgAu2", "space_group": "Cmmm", "property": "electric field gradients and quadrupole couplings", "method": {"name": "r²SCAN", "program": "dft", "known_error": "These runs use's own PAW data, which differ from the ground state's."}, "notes": ["The gradients are for atoms at rest. Vzz is the tensor's principal value of largest size. A coupling is the size of eQVzz/h, for the isotope's tabulated quadrupole moment Q (Stone, IAEA, INDC(NDS)-0833, 2021). A site's number counts its element's sites in the structure's order.", "Spin–orbit coupling is left out, which can move the gradients at and beside Au. In our tests it moved some heavy elements' by next to nothing, and Bi's in Bi₂Se₃ by over half."], "caution": "Some of these results are doubtful; see the notes after them.", "structure": {"cell": {"a": 5.41, "b": 16.252, "c": 3.842}, "sites": [["Sr", "2a", 0, 0, 0], ["Sr", "4i", 0, 0.3291, 0], ["Ag", "2c", 0.5, 0, 0.5], ["Au", "4j", 0, 0.1621, 0.5]], "relaxed_in": "r²SCAN", "starting_structure": "a calculated one from the Alexandria database"}, "values": {"sites": {"Sr1": {"Vzz_1e21_V_per_m2": -0.96, "asymmetry": 0.9, "isotope": "87Sr", "quadrupole_coupling_size_MHz": 7.06, "highest_NQR_line_MHz": 1.1}, "Sr2": {"Vzz_1e21_V_per_m2": 0.57, "asymmetry": 0.21, "isotope": "87Sr", "quadrupole_coupling_size_MHz": 4.17, "highest_NQR_line_MHz": 0.692}, "Ag": {"Vzz_1e21_V_per_m2": 1.0, "asymmetry": 0.57}, "Au": {"Vzz_1e21_V_per_m2": -1.74, "asymmetry": 0.17, "Vzz_axis": "along a", "isotope": "197Au", "quadrupole_coupling_size_MHz": 23.1, "highest_NQR_line_MHz": 11.6}}}, "ground_state": {"method": "r²SCAN", "program": "dft", "energy_above_hull_meV_per_atom": 61, "magnetic_order": "none"}, "notes_on_the_results": {"notes": ["By Löwdin's projections in the DFT code, Au's d orbitals hold 9.71 electrons, and dxy + dx²−y² − (dxz + dyz)/2 − dz² is 0.00, with z along the axis of Vzz. These counts move charge from anions to cations, so they compare only between sites with like neighbours, and to about 0.03 electron. A positive imbalance makes Vzz more positive, but uneven p orbitals, which aren't counted, often outweigh it.", "The gradient at Au is less sure than the known error says. Those of linear gold(I) were 11 to 38% too small, and those of square-planar gold(III) up to 1.9 mm/s off, most of all where the measured one is near zero.", "At Sr1, Sr2 and Ag, a coarser mesh of k-points may change the gradient by up to a quarter, or by 0.04 × 10²¹ V/m² where it is small.", "Where the asymmetry is near 1, Vzz's sign and axis say little."]}, "run_times": {"this_property": ["r²SCAN single point with electric field gradients (6 atoms, 2,250 k-points): 3.6 min on 4 vCPUs (Intel Xeon).", "r²SCAN single point with electric field gradients on a coarser k-mesh as a check (6 atoms, 1,080 k-points): 72 s on 4 vCPUs (Intel Xeon).", "r²SCAN single point (6 atoms, 486 k-points): 24 s on 4 vCPUs (AMD EPYC).", "Together these used 21 vCPU-minutes."]}}